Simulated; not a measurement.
{"formula": "TiTaIrPt", "space_group": "I-4m2", "property": "Bader charges", "method": {"name": "r²SCAN, with Bader's analysis of the density", "program": "our DFT code", "known_error": "In our tests on over 100 crystals, our DFT code's and VASP's mean charges of an element differed by 0.01 e in the median, and by about 0.3 e at most, in perchlorates, where our DFT code's match a calculation with all the electrons."}, "notes": ["A Bader charge is not an oxidation state: in a salt it's usually smaller, and in an alloy it also counts how the atoms share the space.", "Our own script averages the atoms' charges, and gives any maximum of the density on a bond between two like atoms of a non-metal or metalloid to those atoms.", "Electrons between the atoms, as in an electride, count as an atom's unless the density has a maximum there.", "The values leave out spin–orbit coupling."], "caution": "The crystal's structure or ground state is in some doubt; see the notes after the results.", "values": {"mean_charges_e": {"Ti": 1.41, "Ta": 1.26, "Ir": -1.34, "Pt": -1.33}, "mean_basin_volumes_Å3": {"Ti": 9.3, "Ta": 13.4, "Ir": 19.9, "Pt": 19.4}}, "structure": {"cell": {"a": 4.015, "c": 7.7}, "sites": [["Ti", "2a", 0, 0, 0], ["Ta", "2b", 0, 0, 0.5], ["Ir", "2c", 0, 0.5, 0.25], ["Pt", "2d", 0, 0.5, 0.75]], "relaxed_in": "r²SCAN", "starting_structure": "a calculated one from the Alexandria database"}, "ground_state": {"method": "r²SCAN", "program": "our DFT code", "energy_above_hull_meV_per_atom": 50, "magnetic_order": "antiferromagnetic", "kind_of_order_is_decided_in_this_method": false}, "notes_on_the_results": {"notes": ["The remaining notes are on the crystal's structure and ground state.", "The magnetic order is undecided, since the lowest states are too close to rank with confidence. Only some starts reach its moments, and DFT often gives such a metal moments that the real one lacks, so this one's may not be real."]}, "run_times": {"this_property": ["Our DFT code, r²SCAN single point with Bader charges (8 atoms, 1,728 k-points, spin-polarised): 4.3 min on 16 vCPUs (AMD EPYC)."]}}